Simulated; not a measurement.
{"formula": "Y4NiAl3", "space_group": "P4/mmm", "property": "magnetic ground state among collinear orders", "method": {"name": "r²SCAN", "program": "dft", "known_error": "On metals of V to Ni other than oxides and halides in our tests, it told rightly whether a magnet has a net moment or is an antiferromagnet in 82 of 96, made strong magnets' net moments 14% too large on average, and gave moments to 13 of 22 that have no magnetic order. Its competing phases and elements may have used any of our builds. Put on one zero, their energies agreed within 0.13 meV per atom in nine of ten, but about one magnetic run in fifty ended in another state."}, "notes": ["The moments are spins alone, and a site's is that within a sphere whose radius is about 0.4 of its atom's shortest bond.", "Plain r²SCAN's moments in the antiferromagnetic metals that we tested were about right where the measured ones are large, but 1 to 2 μB too high where those are about 2 μB or less. Plain r²SCAN also gives moments, small or large, to many metals that have no magnetic order."], "caution": "Some of these results are doubtful; see the notes after them.", "structure": {"cell": {"a": 3.508, "c": 14.537}, "sites": [["Y", "2g", 0, 0, 0.1109], ["Y", "2g", 0, 0, 0.3697], ["Ni", "1c", 0.5, 0.5, 0], ["Al", "1d", 0.5, 0.5, 0.5], ["Al", "2h", 0.5, 0.5, 0.241]], "relaxed_in": "r²SCAN", "starting_structure": "a calculated one from the Alexandria database"}, "values": {"magnetic_order": "antiferromagnetic", "kind_of_order_is_decided_in_this_method": false, "net_moment_μB_per_formula_unit": 0.0, "site_moments_μB": {"Ni": [0.21, -0.21]}, "list_of_orders": [{"order": "the ground state's order (spins opposed in all of the Ni–Ni pairs at 3.51 Å and all at 14.54 Å)", "energy_meV_per_magnetic_atom": -5.6}, {"order": "spins opposed in all of the Ni–Ni pairs at 3.51 Å and none at 14.54 Å", "energy_meV_per_magnetic_atom": -3.9}, {"order": "no moments", "energy_meV_per_magnetic_atom": 0}]}, "ground_state": {"method": "r²SCAN", "program": "dft", "energy_above_hull_meV_per_atom": 71}, "notes_on_the_results": {"notes": ["By their coarse meshes of k-points, the list's energies can be several meV off.", "The magnetic order is undecided, since the lowest states are too close to rank with confidence. The values are for one of them. Spins are opposed in all of the Ni–Ni pairs at 3.51 Å and in none at 4.96 Å. The spins form alternating (111) layers, 2.4 Å apart. Only some starts reach its moments, and DFT often gives such a metal moments that the real one lacks, so this one's may not be real.", "This is the lowest state found from eight collinear starts. The list's distances and energies, per Ni, are from rougher runs with fewer k-points, on the structure relaxed from parallel spins. With the full k-points, and relaxed only where that promised a gain, this state lies 1.1 meV per Ni below the state without moments. Relaxing this order promised next to no gain, so its structure is the one to which the parallel start relaxed."]}}